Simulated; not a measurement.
{"formula": "SrRhCuSi2", "space_group": "I-4m2", "property": "optical response and colour of a metal", "method": {"name": "r²SCAN", "program": "dft", "known_error": "In our tests on 21 metals, its reflectance near 633 nm missed the measured one by 4 percentage points in the median, but by 19 to 28 in copper, TiN and AuAl₂, and in an earlier test by 38 in VN."}, "notes": ["The spectrum is that of independent particles, without local fields or spin–orbit coupling. The free electrons' damping isn't calculated, but taken as 0.1 eV. The transitions between bands are smeared by 0.1 eV, and their lifetimes, which would smooth peaks and dips, are left out.", "A reflectance is a flat surface's at normal incidence, and the colour is that of its mirror reflection in daylight. They and ε are means over polarisations. The film is free-standing and has that mean ε, and the sunlight is AM1.5G. The sphere is far smaller than the wavelength, and a value for a range is a mean over photon energy. The dip is the lowest clear local minimum from 390 to 750 nm, and its place is only rough.", "r²SCAN puts the filled d bands of Cu too high, so any transitions from them begin too low, in a true metal by some tenths of an eV.", "The lowest plasmon is taken as the first energy at which ε₁ rises through zero with an ε₂ under 2, or under 5 if that zero is sharp. The strongest peak of energy loss can lie far higher. Over 8 eV ε₁ often grazes zero, so the plasmon can be many eV wide, and another zero could have counted. Its energy hasn't been tested against measurement."], "structure": {"cell": {"a": 4.165, "c": 10.149}, "sites": [["Sr", "2a", 0, 0, 0], ["Rh", "2c", 0, 0.5, 0.25], ["Cu", "2d", 0, 0.5, 0.75], ["Si", "4e", 0, 0, 0.3692]], "relaxed_in": "r²SCAN", "starting_structure": "a calculated one from the Alexandria database"}, "values": {"unscreened_plasma_energy_of_free_electrons_eV": 5.15, "polarisation_of_plasmon_and_onset": "none, as they are those of the mean ε", "lowest_plasmon_eV": 15.23, "interband_onset_eV": null, "reflectance_percent": {"450 nm": 33, "550 nm": 34, "633 nm": 57, "650 nm": 61}, "permittivity_at_633_nm": {"ε1": -4.9, "ε2": 6.1}, "dip_in_reflectance": {"wavelength_nm": 470, "reflectance_percent": 32}, "interband_ε2": {"0.5 eV": 63, "0.75 eV": 44, "1 eV": 26, "1.25 eV": 13, "1.5 eV": 11, "2 eV": 5.7, "3 eV": 8.5, "5 eV": 6.2}, "plasmonic_quality_−ε1/ε2_at_633_nm": 0.8, "colour_CIELAB": {"L*": 69, "a*": 13, "b*": 9, "C*": 16}, "sunlight_absorbed_by_an_opaque_piece_percent": 39, "daylight_through_a_10_nm_film_percent": 54, "width_of_hyperbolic_range_eV": 0.0, "absorption_of_a_small_sphere_in_water_um2_per_um3": {"400 to 700 nm": 27, "700 to 1350 nm": 6.5}, "mean_interband_ε2_from_800_to_2500_nm": 29}, "ground_state": {"method": "r²SCAN", "program": "dft", "energy_above_hull_meV_per_atom": 95, "magnetic_order": "none"}, "notes_on_the_results": {"notes": ["The free electrons' plasma energy is 5.15 eV (5.2 across c and 5.1 along c). The mean ε₁ first rises through zero at 2.27 eV, but with an ε₂ of 6.0 that is too damped to count as a plasmon. The lowest zero that is sharp, or has little loss, is the plasmon at 15.23 eV.", "Up to 8 eV, the mean ε₂ of the transitions between bands has a local peak of 11 at 3.3 eV. It is already over 1 at 0.3 eV, the lowest energy that is looked at, so no onset is given. A clear window, in which it stays under 1 just above the plasmon, is looked for only where the plasmon lies under 5 eV.", "At 633 nm, depending on the polarisation, it reflects 60% across c and 51% along c, a contrast of 9 points.", "Between 0.5 and 5 eV, a small sphere of it in water absorbs with its most prominent peak at 2.09 eV, where its cross-section for each volume is 38 μm² per μm³ and ε is −2.8 + 5.4i. By 5 eV that cross-section has risen further, to 56. The sphere's plasmon needs ε₁ near −3.5 and a small ε₂.", "From 3.36 eV to 4.26 eV, ε₁ is negative for one polarisation and positive for another, and that is the widest of several such stretches. But to count as hyperbolic it has to be larger in size than ε₂ in both, and no such range is 0.05 eV wide. Within that stretch it comes nearest at 3.76 eV, where ε is −1.1 + 7.7i across c and 1.8 + 9.2i along c."]}, "run_times": {"this_property": ["r²SCAN single point with independent-particle optics (5 atoms, 864 k-points, 66 bands, k·p interpolation between the k-points): 48 s on 4 vCPUs (AMD EPYC)."]}}